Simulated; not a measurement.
{"formula": "C6H12Cl4Hg2N4", "space_group": "Fddd", "property": "orbital make-up of the electronic states", "method": {"name": "r²SCAN+rVV10, with Löwdin's projections of the states", "program": "our DFT code", "known_error": "In our tests on 61 crystals, our DFT code and VASP agreed within 0.05 eV on a centre and 1 point on a share nine times in ten, but another choice of orbitals often changes a share by 10 to 60% of itself, and typically moves a centre by 0.1 eV, or by 0.3 for an early metal's d and 0.7 for a metal's p."}, "notes": ["Our DFT code projects the states on free atoms' orbitals, made orthogonal by Löwdin's method, and our own script averages over energy, so counts and shares are approximate.", "A shell's centre is the mean energy of the middle 80% of its filled states, over all its element's atoms, and its marks are the means around their 10% and 90% points. Its count includes its share of the bonds, so a formally empty shell has one too.", "Energies are from the valence-band top, and states are counted down to −12 eV, or −17 for Hg 5d. A shell may have gaps between its marks, so its centre is a mean and needn't be a level. Weight in a distant band can pull a mark far out, and the centre too.", "The shares of the highest filled and the lowest empty state are means over any states that are degenerate with them. Those within 0.3 eV can differ, since a flatter band nearby can outweigh that state.", "These states are calculated without spin–orbit coupling, which would split Hg 5d.", "The remaining notes are on the crystal's structure and ground state.", "The gap in r²SCAN+rVV10 is typically 20 to 30% too narrow, by our tests."], "caution": "Some of these results are doubtful; see the notes after them.", "values": {"filled_shells": {"Hg 5d": {"electrons_per_atom": 9.9, "centre_eV": -5.57, "lower_mark_eV": -6.3, "upper_mark_eV": -3.9}, "C 2p": {"electrons_per_atom": 2.8, "centre_eV": -5.67, "lower_mark_eV": -9.7, "upper_mark_eV": -3.5}, "N 2p": {"electrons_per_atom": 3.6, "centre_eV": -4.25, "lower_mark_eV": -9.8, "upper_mark_eV": -0.2}, "H 1s": {"electrons_per_atom": 0.7, "centre_eV": -5.53, "lower_mark_eV": -10.3, "upper_mark_eV": -3.2}, "Cl 3p": {"electrons_per_atom": 5.6, "centre_eV": -1.95, "lower_mark_eV": -4.5, "upper_mark_eV": -0.8}}, "shares_within_0.3_eV_of_the_valence_band_top_percent": {"N 2p": 60, "Cl 3p": 21, "Hg 5d": 6, "H 1s": 4, "C 2p": 3, "the rest": 5}, "shares_within_0.3_eV_of_the_conduction_band_bottom_percent": {"Cl 3p": 28, "H 1s": 3, "Hg 5d": 3, "N 2p": 2, "C 2p": 1, "the rest": 62}, "shares_of_the_highest_filled_state_percent": {"N 2p": 53, "Cl 3p": 28, "Hg 5d": 8, "H 1s": 3, "C 2p": 3, "the rest": 5}, "shares_of_the_lowest_empty_state_percent": {"Cl 3p": 27, "H 1s": 4, "Hg 5d": 4, "C 2p": 1, "N 2p": 1, "the rest": 63}}, "structure": {"origin_choice": 2, "cell": {"a": 7.467, "b": 10.718, "c": 31.183}, "sites": [["Hg", "16g", 0.125, 0.125, 0.2913], ["C", "16e", 0.3972, 0.125, 0.125], ["C", "16f", 0.125, 0.4682, 0.125], ["C", "16g", 0.125, 0.125, 0.5705], ["N", "32h", 0.0098, 0.045, 0.6527], ["H", "32h", 0.0634, 0.3164, 0.3954], ["H", "32h", 0.0408, 0.0661, 0.5502], ["H", "32h", 0.0406, 0.3402, 0.6453], ["Cl", "32h", 0.076, 0.2971, 0.0347]], "relaxed_in": "r²SCAN+rVV10", "starting_structure": "a measured one from the Crystallography Open Database"}, "ground_state": {"method": "r²SCAN+rVV10", "program": "our DFT code", "energy_above_hull_meV_per_atom": 260, "magnetic_order": "none"}, "notes_on_the_results": {"notes": ["What a shell has below the lowest energy that is counted, as in the 2s bands of N, O and F, is left out, so its count can be short. That limit may run through a band here, so the marks and centres of H 1s may depend on it.", "The rest of the states lies in shells that aren't named, such as most elements' outer s, or in no orbital, as between the atoms. At the conduction-band bottom it is so large that the named shells are a poor description. Most metals' empty p shells aren't projected on, so their neighbours' counts and shares take in part of that weight."]}, "run_times": {"this_property": ["Our DFT code, r²SCAN+rVV10 single point with density of states (56 atoms, 4×4×4 k-mesh, 9×9×9 k-mesh for the density of states): 88 s on 16 vCPUs (AMD EPYC)."]}}